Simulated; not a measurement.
{"film": "amorphous In–Ga–Zn oxide (In:Ga:Zn = 2:1:1)", "defect": "an oxygen vacancy", "method": "Plane-wave PAW DFT in VASP 6.6.1, with the potentials In_d, Ga_d_GW, Zn, O and H, at 450 eV, in a periodic amorphous cell of about 72 metal atoms, made self-consistent at the one k-point (¼, ¼, ¼). Each run begins with a rough one in PBEsol, which in a charged cell gives a BRMIX warning, as it starts from neutral atoms. Every run is a single point at a structure that r²SCAN relaxed in our DFT code, in a cell that a learned potential had quenched. A defect's structure is a minimum from a search about one site. It needn't be the lowest there, nor its charge the stable one. The cell has one defect for about 100 O, and a uniform background cancels any charge. Its O are matched to the perfect film's by the least movement, which also names any vacant site, and a distance from the defect is from the nearest of that site and its H. r²SCAN and LAK are meta-GGAs, and HSE06 is a screened hybrid. A quadrupole coupling, as NMR sees it, is C_Q = eQV_zz/h, where V_zz is the largest principal value in size of the electric field gradient at the nucleus, with the atoms at rest and no spin. η is that tensor's asymmetry, from 0 to 1, and near 1 the sign of C_Q means little. Q is 2.85783 for ²H, −25.58 for ¹⁷O, 772 for ¹¹⁵In, 107 for ⁷¹Ga and 122 for ⁶⁷Zn, in mb (Pyykkö, Mol. Phys. 116, 1328, 2018), the last good to 8%. The cores are frozen, so their polarisation is left out. The atoms described are any H, any hydroxyl's O, the nearest metal to any H on metal and, where electrons are trapped, the nearby metal or pair of metals whose spheres gain most s electrons in r²SCAN. Beside an H, those must also match the metals that hold the electrons in our DFT code. If that leaves no O or no metal, the most changed one is added, which is that within 4 Å whose 1s level the defect moves most, up or down. In, Ga and Zn count as bonded to O within 2.65, 2.35 and 2.5 Å, and to H within 2.45, 2.2 and 2.25, and H to O within 1.3.", "film's_making": "The film is modelled by 8 cubic, periodic and stoichiometric cells of 171 atoms, with no surface and no hydrogen of their own. A learned potential cooled each from a melt, at 10 K/ps from 1,900 to 700 K, at no pressure. r²SCAN relaxed the cells to zero pressure, though a cube keeps a shear stress of about 1 GPa, and aged them: it put a vacancy (neutral, and +2) or a proton at each O, or a hydride beside each metal atom, relaxed, undid that and relaxed again, and kept any form that was over 0.04 eV lower with no O–O or metal–metal bond. A wider search can still find lower ones. A sputtered or ALD film isn't made so, and its structure may differ.", "known_errors": "Against PySCF's r²SCAN with all electrons in 11 small molecules, the gradients at In, Ga and Zn were on average 10 to 12% too small with the usual potentials, and 2 to 4% with semicore ones, which free the next s and p shells. With either they were about 4% too small at O, and 3% too large at H. In four cells of amorphous InGaZnO₄, semicore potentials raised In's by 10%, Ga's by 9% and Zn's by 4%. No value here is corrected for that. In five defects' cells with the usual potentials, a cutoff of 600 eV or four k-points moved an element's in r²SCAN by under 1% on average. No larger cell was tried, and no second code has repeated a film.", "lab_check": "Against seven measured couplings of Zn, Ga and O in crystalline oxides and hydroxides, r²SCAN's median miss was 20%, which misses our bar of 15%, LAK's 20% and HSE06's 18%. r²SCAN's were 20 to 26% too small at three Ga, 43% at the one Zn, and up to 17% too large at three O. With semicore potentials, which we tried afterwards, its median miss was 18%. We found none at In or H, or in a film.", "series": "Quadrupole couplings: oxygen vacancies in amorphous In–Ga–Zn oxide (In:Ga:Zn = 2:1:1)", "cell": {"name": "cell 2, site 107", "atoms_with_no_defect": "In36 Ga18 Zn18 O99", "side_Å": 13.01, "film's_density_g/cm³": 6.1}, "charge": "0", "metals_about_the_vacant_site_in_the_perfect_film": "In3Zn", "atoms_within_4_Å_of_the_defect_or_described_below,_by_their_numbers_in_this_cell,_xyz_in_Å": "the vacant site: 0.00 0.00 0.00; Zn 57: 0.70 -0.71 -1.49; In 31: -0.19 -1.66 0.83; In 6: -2.03 0.68 0.02; In 5: 1.67 0.82 1.15; O 118: -1.91 -0.67 1.83; O 92: 0.86 -0.74 2.50; O 167: 1.51 2.29 -0.32; O 98: 0.00 1.96 1.96; O 125: 2.62 -0.20 -1.28; O 148: -1.93 0.32 -2.17; O 100: 0.69 -2.66 -1.51; O 106: 0.69 0.09 -3.24; O 82: -1.87 2.77 -0.31; O 91: -1.49 -3.23 0.43; O 155: 1.40 -3.05 1.31; In 10: 0.10 3.56 0.61; O 136: -3.60 -0.75 -0.42; Ga 53: -0.83 1.09 -3.44; O 90: 3.45 -0.87 1.27; Ga 44: 2.42 -1.88 2.47", "about_this_form": ["In r²SCAN this form's highest filled level lies 0.3 to 0.7 eV under the conduction edge. ", "The film doesn't go back once this defect is undone, so its changes include a lasting rearrangement."], "nuclei": [{"nucleus": "¹⁷O of atom 125", "is": "the most changed O within 4 Å", "neighbours_(and_how_many_O_each_metal_has)": "Zn at 2.00 Å (3 O), In at 2.06 Å (5 O), In at 2.11 Å (5 O)", "from_the_defect_Å": 2.92, "in_the_perfect_film": "Ga at 1.96 Å (4 O), In at 2.12 Å (5 O), Zn at 2.13 Å (4 O), In at 2.16 Å (5 O)", "moved_from_there_Å": 0.37, "in_the_perfect_film_in_r²SCAN": {"C_Q_MHz": -2.44, "η": 0.88}, "C_Q_MHz": {"r²SCAN": 3.39, "LAK": 3.06, "HSE06": 3.62}, "η": {"r²SCAN": 0.43, "LAK": 0.43, "HSE06": 0.41}}, {"nucleus": "¹¹⁵In of atom 31", "is": "a metal with a share of the trapped electrons", "neighbours": "O at 2.08, 2.17, 2.18 and 2.22 Å; nearest metal Zn at 2.65 Å", "from_the_defect_Å": 1.86, "in_the_perfect_film": "O at 2.05, 2.11, 2.12, 2.16, 2.17 and 2.56 Å; nearest metal In at 3.05 Å", "moved_from_there_Å": 0.3, "s_electrons_gained_in_r²SCAN": 0.09, "in_the_perfect_film_in_r²SCAN": {"C_Q_MHz": 274, "η": 0.64}, "C_Q_MHz": {"r²SCAN": -198, "LAK": -199, "HSE06": -215}, "η": {"r²SCAN": 0.72, "LAK": 0.72, "HSE06": 0.72}}], "other_atoms_within_4_Å": {"columns": "the atom (and its neighbours), its distance from the defect in Å, C_Q in MHz in the perfect film in r²SCAN, the same here in r²SCAN, LAK and HSE06, and η here in r²SCAN", "rows": ["Zn 57 (3 O, was 4 O) 1.79 29.3 -18.7 -18.5 -19.1 0.60", "In 6 (5 O, was 6 O) 2.14 143 169 162 175 0.96", "In 5 (5 O, was 6 O) 2.19 157 159 158 168 0.62", "O 118 (In4) 2.73 -4.31 4.18 3.95 4.25 0.88", "O 92 (In3Ga) 2.75 2.32 -2.81 -2.65 -2.90 0.68", "O 167 (In2Ga) 2.76 4.74 4.40 4.06 4.63 0.45", "O 98 (In2Zn) 2.77 2.53 2.51 -2.32 2.69 0.97", "O 148 (InGa2) 2.92 4.56 4.91 4.55 5.19 0.35", "O 100 (In2Zn, was In3Zn) 3.14 3.77 4.65 4.26 4.82 0.24", "O 106 (InGaZn) 3.31 4.63 4.43 4.08 4.66 0.62", "O 82 (In3Ga) 3.36 -2.33 -2.77 -2.58 -2.89 0.59", "O 91 (In3) 3.59 3.45 3.69 3.36 3.96 0.55", "O 155 (In2GaZn) 3.60 -0.89 1.43 1.37 1.45 0.39", "In 10 (6 O, was 7 O) 3.61 -121 -162 -162 -170 0.85", "O 136 (In3Ga) 3.70 -1.39 -1.64 -1.51 -1.71 0.51", "Ga 53 (4 O) 3.71 -11.7 -10.9 -10.9 -11.5 0.89", "O 90 (In3Ga) 3.78 -2.76 2.03 1.91 2.15 0.91", "Ga 44 (5 O) 3.94 12.8 12.4 12.3 12.6 0.20"]}, "run_times": ["r²SCAN ground state, with core levels and field gradients, in VASP, 2 runs (170 to 171 atoms): 487 to 526 s each on 16 vCPUs (AMD EPYC).", "LAK ground state, with core levels and field gradients, in VASP (170 atoms): 680 s on 16 vCPUs (AMD EPYC).", "HSE06 ground state, with core levels and field gradients, in VASP (170 atoms): 2,653 s on 16 vCPUs (AMD EPYC)."]}